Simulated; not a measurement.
{"material": "PtSi on BP(110)", "family": "semiconductors under one contact", "design": {"semiconductor": "BP", "face": "(110)", "contact": "PtSi"}, "name": "PtSi on BP(110)", "semiconductor": "BP", "semiconductor_face": "(110)", "contact": "PtSi", "contact_structure": "MnP type", "contact_space_group": "Pnma", "spin": "none, so any magnetic order is left out", "terminating_element": null, "segregated_element": null, "method": "Periodic cells of alternating semiconductor and contact, each with two interfaces and its own orientation of the contact, which takes the strain. The learned potential PET-MAD chose each cell's endings and arrangement. Our DFT code then relaxed all but the semiconductor's middle in r²SCAN (PAW, 480 eV). A barrier joins r²SCAN's Fermi level to the bulk's HSE06 band edges through the electrostatic potential in that middle, with spin–orbit coupling in the valence edge. It and the interface energy are means of the cell's two interfaces. The interface energy is against the bulk semiconductor and the strained contact, whose strain energy is the learned potential's, at the chemical potentials given, which are in the middle of any range that is left free, and against the pure element for any added atoms. That with no reservoir has each cell at the potentials that favour it least, of those that the two crystals allow. A relaxation has settled once its forces are under 0.12 eV/Å and the next step promises under 0.03 eV, or once they are under 0.35 eV/Å and two steps have gained under 0.03 eV.", "check_against_measurements": {"summary": "The calculated electron barriers were compared with 84 published values, for cleanly laid metals and a few silicides on 16 semiconductors, and their difference between two semiconductors under one contact was 0.42 eV off (root mean square), or 0.38 eV without two partly finished cases. Diamond, SiC, GaN and ZnO were then set aside, as their barriers had been 0.6 to 1.2 eV off in separate checks of changing the contact, and on the other eleven it was 0.30 eV off, against 0.58 eV for predicting none, with barriers that were 0.16 eV too low on average, and nearly 0.4 eV on ZnS, ZnTe and CdTe. The difference between two contacts on one III–V crystal was worse than predicting none, and so was that between two nitrides or other such compounds on Si or Ge. On Ge, counting a later comparison, six of the seven contacts that were calculated under 0.35 eV measure 0.49 to 0.60. The ordered alloys, InAs, GaSb, AlSb, AlP, BP, BAs, BeTe, CdSe, the polar faces of CdS, compound contacts on any of these but Si and Ge, hole barriers, interface energies and the effect of changing the face are unchecked.", "properties": {"electron barrier": {"bar": "missed, with an error in a change of 0.42 eV, against a bar of 0.40 and 1.50 for predicting no change, once two partly finished cases are counted", "least_change_taken_as_resolved": "0.45 eV"}}, "failed": {"a barrier's change between two contacts on one III–V crystal": "an error in a change of 0.22 eV, against a bar of 0.40 and 0.17 for predicting no change", "a barrier's change between two nitrides or other such compounds on Si or Ge": "an error in a change of 0.36 eV, against a bar of 0.40 and 0.26 for predicting no change"}}, "notes": ["with one cell, the barrier is that of the arrangement found, and another search could give a different one", "every interface is clean and at 0 K; the search lets the outer 3 to 4 Å of each crystal mix, which for a reactive metal can take up most or all of the contact, as that may be only 11 Å thick", "the search is short and can miss the lowest arrangement, and the barriers have no image lowering or band bending", "the k-mesh is shifted to leave out the zone's centre, so states at a band's very edge aren't sampled; a negative barrier means that the Fermi level lies in the band, and its size is rough", "VASP supplied the band edges' small steps from the k-mesh to the true extrema, and the spin–orbit shift"], "electron_barrier_eV": 1.44, "hole_barrier_eV": 0.51, "hse06_band_gap_eV": 1.95, "interface_energy_J_per_m2": 1.48, "interface_energy_with_no_reservoir_J_per_m2": 1.93, "values_are": "means over the cells", "cells_without_a_result": 0, "barrier_standard_error_eV": 0.14, "barrier_standard_error_is": "from the 0.14 eV by which such a contact's cells usually scatter", "chemical_potentials_against_the_elements_eV": {"B": -0.48, "P": -0.48, "Pt": -0.69, "Si": -0.69}, "cells": [{"contact_face": "(001)", "contact_strains_percent": [2.4, -6.8], "area_angstrom2": 58.1, "formula": "B47P48Pt30Si26", "electron_barrier_eV": 1.44, "hole_barrier_eV": 0.51, "interface_energy_J_per_m2": 1.48, "rough_electron_barriers_at_the_semiconductors_upper_and_lower_faces_from_the_field_in_its_middle_eV": [1.37, 1.51], "k_mesh": [4, 4, 1], "largest_force_eV_per_angstrom": 0.1, "relaxation_settled": true, "thickest_mixed_layer_angstrom": 0.0, "contact_atoms": 56, "contact_atoms_over_3.6_angstrom_from_the_semiconductors": 38, "structure_from_the_learned_potential": {"lattice_angstrom": [[6.409, 0.0, 0.0], [0.0, 9.064, 0.0], [-1.974, 3.198, 34.237]], "species": ["Pt", "Pt", "Pt", "Si", "Si", "Si", "Si", "Si", "Pt", "Pt", "Pt", "Pt", "Si", "Pt", "Pt", "P", "P", "B", "B", "B", "P", "P", "P", "B", "P", "P", "B", "P", "B", "B", "B", "P", "B", "P", "B", "P", "B", "P", "B", "P", "B", "P", "B", "P", "B", "P", "B", "P", "B", "P", "B", "P", "B", "P", "B", "P", "B", "P", "B", "P", "B", "P", "B", "P", "B", "P", "B", "P", "B", "P", "B", "P", "B", "P", "B", "P", "B", "P", "B", "P", "B", "P", "B", "P", "B", "P", "B", "P", "B", "P", "B", "P", "B", "P", "B", "P", "B", "B", "B", "P", "P", "P", "P", "B", "B", "P", "B", "P", "B", "P", "Si", "Si", "Pt", "Pt", "Pt", "Pt", "Pt", "Pt", "Si", "Si", "Si", "Si", "Si", "Si", "Pt", "Pt", "Pt", "Pt", "Pt", "Pt", "Si", "Si", "Si", "Si", "Si", "Si", "Pt", "Pt", "Pt", "Pt", "Pt", "Pt", "Si", "Si", "Si", "Si", "Si", "Si", "Pt", "Pt", "Pt"], "cartesian_positions_angstrom": [[5.508, 0.82, -13.482], [1.326, 6.701, -13.624], [3.505, 3.612, -13.403], [1.312, 4.422, -12.654], [3.127, 1.171, -12.584], [4.96, 7.087, -12.074], [1.92, 7.979, -11.663], [0.503, 2.079, -11.586], [6.141, 8.776, -10.983], [4.605, 2.097, -10.999], [2.06, 5.866, -10.719], [6.166, 4.43, -10.825], [3.798, 4.345, -10.626], [2.167, 0.893, -10.391], [4.655, 6.599, -9.598], [0.06, 7.891, -8.876], [3.04, 8.196, -8.898], [1.658, 6.839, -8.779], [1.643, 2.253, -8.747], [4.827, 2.304, -8.761], [0.037, 3.381, -8.768], [3.212, 3.364, -8.667], [4.801, 5.672, -7.306], [6.398, 9.038, -7.233], [4.815, 1.103, -7.245], [1.622, 5.682, -7.221], [0.015, 4.565, -7.214], [1.594, 1.127, -7.178], [3.21, 0.016, -7.17], [3.204, 4.561, -7.161], [4.81, 6.797, -5.647], [3.208, 3.396, -5.598], [4.817, 2.261, -5.622], [3.212, 7.927, -5.61], [1.606, 6.804, -5.606], [-0.0, 3.412, -5.614], [1.592, 2.27, -5.588], [-0.0, 7.924, -5.619], [0.0, 0.0, -4.006], [4.807, 5.665, -4.006], [0.0, 4.532, -4.006], [4.807, 1.133, -4.006], [3.205, 0.0, -4.006], [1.602, 5.665, -4.006], [3.205, 4.532, -4.006], [1.602, 1.133, -4.006], [1.602, 2.266, -2.403], [0.0, 7.931, -2.403], [1.602, 6.798, -2.403], [0.0, 3.399, -2.403], [4.807, 2.266, -2.403], [3.205, 7.931, -2.403], [4.807, 6.798, -2.403], [3.205, 3.399, -2.403], [3.205, 4.532, -0.801], [1.602, 1.133, -0.801], [3.205, 9.064, -0.801], [1.602, 5.665, -0.801], [6.409, 4.532, -0.801], [4.807, 1.133, -0.801], [6.409, 9.064, -0.801], [4.807, 5.665, -0.801], [4.807, 6.798, 0.801], [3.205, 3.399, 0.801], [4.807, 2.266, 0.801], [3.205, 7.931, 0.801], [1.602, 6.798, 0.801], [0.0, 3.399, 0.801], [1.602, 2.266, 0.801], [0.0, 7.931, 0.801], [0.0, 0.0, 2.403], [4.807, 5.665, 2.403], [0.0, 4.532, 2.403], [4.807, 1.133, 2.403], [3.205, 0.0, 2.403], [1.602, 5.665, 2.403], [3.205, 4.532, 2.403], [1.602, 1.133, 2.403], [1.602, 2.266, 4.006], [0.0, 7.931, 4.006], [1.602, 6.798, 4.006], [0.0, 3.399, 4.006], [4.807, 2.266, 4.006], [3.205, 7.931, 4.006], [4.807, 6.798, 4.006], [3.205, 3.399, 4.006], [3.208, 4.525, 5.622], [1.601, 1.134, 5.589], [3.209, 0.003, 5.592], [1.596, 5.654, 5.616], [-0.016, 4.528, 5.627], [4.809, 1.133, 5.618], [-0.003, -0.003, 5.618], [4.801, 5.668, 5.623], [1.586, 2.3, 7.15], [3.202, 7.934, 7.184], [1.602, 6.842, 7.177], [4.81, 6.81, 7.226], [4.803, 2.23, 7.252], [6.402, 7.923, 7.244], [3.218, 3.359, 7.249], [6.389, 3.38, 7.252], [1.546, 1.139, 8.661], [3.223, 4.656, 8.665], [3.134, -0.0, 8.737], [1.628, 5.638, 8.724], [6.395, 9.048, 8.819], [4.763, 1.077, 8.876], [0.03, 4.551, 8.826], [4.85, 5.654, 8.861], [2.73, 8.024, 10.418], [0.93, 2.013, 10.637], [0.361, 8.521, 11.065], [2.509, 5.357, 10.972], [4.918, 1.983, 11.115], [0.082, 4.17, 11.028], [4.771, 6.693, 11.02], [2.503, 0.935, 12.028], [4.631, 8.852, 12.14], [3.06, 3.287, 12.099], [0.616, 6.332, 12.098], [3.514, 6.056, 13.114], [5.565, 2.904, 13.234], [1.001, 8.878, 13.434], [3.578, 8.402, 14.247], [5.778, 5.29, 13.968], [1.436, 2.379, 14.245], [1.501, 6.778, 14.528], [3.582, 3.907, 14.48], [5.723, 0.856, 14.79], [3.383, 1.481, 15.392], [5.586, 7.472, 15.344], [1.238, 4.45, 15.387], [2.743, 7.822, 16.473], [4.927, 4.777, 16.323], [0.627, 1.838, 16.505], [4.683, 2.426, 17.219], [0.429, 8.472, 17.368], [2.569, 5.418, 17.184], [2.548, 0.94, 17.74], [4.774, 6.846, 17.623], [0.403, 3.95, 17.741], [4.709, 0.134, 18.55], [0.743, 6.355, 18.526], [2.769, 3.326, 18.562], [1.343, 8.962, 19.647], [3.482, 6.121, 19.547], [5.431, 2.994, 19.552], [3.554, 8.493, 20.683], [5.777, 5.374, 20.266], [1.546, 2.279, 20.452]]}, "structure_relaxed_in_r2scan": {"lattice_angstrom": [[6.409, 0.0, 0.0], [0.0, 9.064, 0.0], [-2.035, 3.306, 34.114]], "species": ["Pt", "Pt", "Pt", "Si", "Si", "Si", "Si", "Si", "Pt", "Pt", "Pt", "Pt", "Si", "Pt", "Pt", "P", "P", "B", "B", "B", "P", "P", "P", "B", "P", "P", "B", "P", "B", "B", "B", "P", "B", "P", "B", "P", "B", "P", "B", "P", "B", "P", "B", "P", "B", "P", "B", "P", "B", "P", "B", "P", "B", "P", "B", "P", "B", "P", "B", "P", "B", "P", "B", "P", "B", "P", "B", "P", "B", "P", "B", "P", "B", "P", "B", "P", "B", "P", "B", "P", "B", "P", "B", "P", "B", "P", "B", "P", "B", "P", "B", "P", "B", "P", "B", "P", "B", "B", "B", "P", "P", "P", "P", "B", "B", "P", "B", "P", "B", "P", "Si", "Si", "Pt", "Pt", "Pt", "Pt", "Pt", "Pt", "Si", "Si", "Si", "Si", "Si", "Si", "Pt", "Pt", "Pt", "Pt", "Pt", "Pt", "Si", "Si", "Si", "Si", "Si", "Si", "Pt", "Pt", "Pt", "Pt", "Pt", "Pt", "Si", "Si", "Si", "Si", "Si", "Si", "Pt", "Pt", "Pt"], "cartesian_positions_angstrom": [[5.522, 0.745, -13.428], [1.275, 6.715, -13.501], [3.497, 3.625, -13.288], [1.29, 4.352, -12.606], [3.099, 1.116, -12.58], [5.066, 7.109, -12.276], [2.037, 7.944, -11.612], [0.463, 1.992, -11.604], [6.146, 8.681, -10.953], [4.579, 2.043, -10.992], [1.98, 5.839, -10.678], [6.118, 4.353, -10.856], [3.759, 4.342, -10.646], [2.135, 0.86, -10.393], [4.642, 6.625, -9.63], [0.066, 7.868, -8.841], [3.01, 8.179, -8.855], [1.654, 6.836, -8.73], [1.627, 2.246, -8.765], [4.798, 2.305, -8.775], [0.016, 3.362, -8.77], [3.185, 3.364, -8.67], [4.789, 5.684, -7.312], [6.402, 9.03, -7.233], [4.814, 1.103, -7.245], [1.612, 5.674, -7.197], [-0.002, 4.563, -7.23], [1.592, 1.13, -7.182], [3.212, 0.015, -7.162], [3.198, 4.564, -7.166], [4.807, 6.802, -5.653], [3.209, 3.398, -5.6], [4.815, 2.26, -5.63], [3.205, 7.931, -5.602], [1.599, 6.803, -5.598], [-0.007, 3.411, -5.617], [1.589, 2.271, -5.591], [-0.001, 7.927, -5.614], [0.0, 0.0, -4.006], [4.807, 5.665, -4.006], [0.0, 4.532, -4.006], [4.807, 1.133, -4.006], [3.205, 0.0, -4.006], [1.602, 5.665, -4.006], [3.205, 4.532, -4.006], [1.602, 1.133, -4.006], [1.602, 2.266, -2.403], [0.0, 7.931, -2.403], [1.602, 6.798, -2.403], [0.0, 3.399, -2.403], [4.807, 2.266, -2.403], [3.205, 7.931, -2.403], [4.807, 6.798, -2.403], [3.205, 3.399, -2.403], [3.205, 4.532, -0.801], [1.602, 1.133, -0.801], [3.205, 9.064, -0.801], [1.602, 5.665, -0.801], [6.409, 4.532, -0.801], [4.807, 1.133, -0.801], [6.409, 9.064, -0.801], [4.807, 5.665, -0.801], [4.807, 6.798, 0.801], [3.205, 3.399, 0.801], [4.807, 2.266, 0.801], [3.205, 7.931, 0.801], [1.602, 6.798, 0.801], [0.0, 3.399, 0.801], [1.602, 2.266, 0.801], [0.0, 7.931, 0.801], [0.0, 0.0, 2.403], [4.807, 5.665, 2.403], [0.0, 4.532, 2.403], [4.807, 1.133, 2.403], [3.205, 0.0, 2.403], [1.602, 5.665, 2.403], [3.205, 4.532, 2.403], [1.602, 1.133, 2.403], [1.602, 2.266, 4.006], [0.0, 7.931, 4.006], [1.602, 6.798, 4.006], [0.0, 3.399, 4.006], [4.807, 2.266, 4.006], [3.205, 7.931, 4.006], [4.807, 6.798, 4.006], [3.205, 3.399, 4.006], [3.217, 4.538, 5.613], [1.604, 1.127, 5.578], [3.213, -0.001, 5.591], [1.598, 5.656, 5.623], [-0.012, 4.529, 5.634], [4.814, 1.126, 5.612], [0.001, -0.008, 5.619], [4.811, 5.675, 5.627], [1.588, 2.294, 7.132], [3.199, 7.954, 7.194], [1.613, 6.84, 7.197], [4.813, 6.83, 7.23], [4.812, 2.229, 7.237], [6.408, 7.935, 7.261], [3.224, 3.335, 7.203], [6.398, 3.388, 7.251], [1.536, 1.152, 8.645], [3.267, 4.658, 8.552], [3.132, 0.028, 8.747], [1.663, 5.617, 8.755], [6.388, 9.072, 8.832], [4.754, 1.105, 8.867], [0.046, 4.566, 8.826], [4.86, 5.662, 8.853], [2.675, 8.033, 10.397], [0.816, 1.957, 10.608], [0.336, 8.516, 11.08], [2.437, 5.479, 11.07], [4.772, 2.121, 11.101], [0.101, 4.148, 11.03], [4.747, 6.7, 11.018], [2.435, 0.951, 12.019], [4.589, 8.934, 12.047], [2.867, 3.346, 12.175], [0.527, 6.359, 12.124], [3.473, 6.126, 13.181], [5.43, 2.952, 13.252], [0.93, 8.938, 13.435], [3.554, 8.469, 14.177], [5.736, 5.36, 13.943], [1.388, 2.519, 14.124], [1.412, 6.927, 14.68], [3.568, 3.981, 14.632], [5.705, 0.953, 14.806], [3.257, 1.511, 15.366], [5.452, 7.508, 15.332], [1.143, 4.51, 15.368], [2.792, 7.945, 16.443], [4.943, 4.897, 16.36], [0.675, 1.909, 16.456], [4.601, 2.469, 17.1], [0.368, 8.489, 17.157], [2.492, 5.5, 17.071], [2.496, 0.923, 17.83], [4.684, 6.943, 17.719], [0.381, 3.938, 17.757], [4.83, 0.326, 18.426], [0.716, 6.444, 18.457], [2.765, 3.418, 18.447], [1.179, 9.003, 19.584], [3.323, 6.086, 19.477], [5.33, 3.049, 19.458], [3.543, 8.519, 20.394], [5.749, 5.434, 20.106], [1.47, 2.362, 20.234]]}}], "notes_on_the_results": {"notes": ["the search could add or remove atoms at the chemical potentials given, as if from a reservoir, and the interface energy includes what that gained; had the two crystals been their only source, with pure elements left over, the same cells would give 1.93 J/m², or less if those elements reacted in turn"]}, "run_times": ["structure search with the learned potential PET-MAD (151 atoms): 1,123 s on 16 vCPUs (AMD EPYC).", "r²SCAN relaxation in our DFT code (151 atoms): 208 s on 16 vCPUs (Intel Xeon).", "r²SCAN single point in our DFT code (151 atoms): 501 s on 16 vCPUs (AMD EPYC)."]}